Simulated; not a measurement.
{"series": "Capture at the levels of S_As–v_Ga in zinc-blende GaAs", "what_changes": "the charge", "about": "These values are gathered from the members' own records, and the series may have further members that aren't given here. A pair of members is compared in the methods that have both. The methods disagree on it if two put it in opposite orders, each by more than any stated margin, and it's otherwise too close to tell if one is within that margin. Signs are counted likewise. A percentage is null where the mean size is within the margin. Agreement between methods doesn't show that they're right.", "quantities": [{"quantity": "the level above the valence band, in eV", "methods_and_checks": ["DFT, in supercells of 120 to 224 sites, with the screened hybrid HSE06, r²SCAN with 1/ε∞ of exact exchange (DD-r²SCAN), the middle-range hybrid HISS and plain r²SCAN. Each has its own band edges and its own curves, along the line between the two charges' minima. A small v is a vacancy. HSE06's levels passed their lab check, missing 55 measured ones, mostly in Si, Ge and GaN, by 0.13 eV on average (10% of the gap), while HISS's and r²SCAN's failed it. HSE06's differences within a host missed by 0.14 eV, nearly their own mean size, its only three in oxides were about 0.4 eV too shallow, and no gate oxide or silicon nitride was checked."], "members": [{"member": "(0/-1)", "note": "Its own record has further notes.", "HSE06": 0.2}, {"member": "(-1/-2)", "HSE06": 0.49}]}, {"quantity": "the mean of the two charges' relaxation energies, in eV", "methods_and_checks": ["DFT, in supercells of 120 to 224 sites, with the screened hybrid HSE06, r²SCAN with 1/ε∞ of exact exchange (DD-r²SCAN), the middle-range hybrid HISS and plain r²SCAN. Each has its own band edges and its own curves, along the line between the two charges' minima. A small v is a vacancy. These missed their lab check: 20 in HSE06, mostly in GaN, were too large by 0.17 eV on average (53% of their mean), as an offset and not a factor, though changes within a host were good to 28%."], "members": [{"member": "(0/-1)", "note": "Its own record has further notes. HSE06's, DD-r²SCAN's and r²SCAN's rest on an extended curve."}, {"member": "(-1/-2)"}]}, {"quantity": "the classical barrier to capturing an electron, in eV, where the level is in the gap and the curves give one under 2.5", "methods_and_checks": ["DFT, in supercells of 120 to 224 sites, with the screened hybrid HSE06, r²SCAN with 1/ε∞ of exact exchange (DD-r²SCAN), the middle-range hybrid HISS and plain r²SCAN. Each has its own band edges and its own curves, along the line between the two charges' minima. A small v is a vacancy. These missed their lab check: half of 16 in HSE06 were 0.12 to 2.3 eV where the measured activation energy is under 0.09, so a high one doesn't show that the real capture is slow."], "members": [{"member": "(0/-1)", "note": "Its own record has further notes. HSE06's and DD-r²SCAN's rest on an extended curve."}, {"member": "(-1/-2)"}]}, {"quantity": "the classical barrier to capturing a hole, in eV, where the level is in the gap and the curves give one under 2.5", "methods_and_checks": ["DFT, in supercells of 120 to 224 sites, with the screened hybrid HSE06, r²SCAN with 1/ε∞ of exact exchange (DD-r²SCAN), the middle-range hybrid HISS and plain r²SCAN. Each has its own band edges and its own curves, along the line between the two charges' minima. A small v is a vacancy. These missed their lab check: half of 16 in HSE06 were 0.12 to 2.3 eV where the measured activation energy is under 0.09, so a high one doesn't show that the real capture is slow."], "members": [{"member": "(0/-1)", "note": "Its own record has further notes. HSE06's, DD-r²SCAN's and r²SCAN's rest on an extended curve.", "HSE06": 0.01}, {"member": "(-1/-2)", "note": "HSE06's, DD-r²SCAN's and r²SCAN's rest on an extended curve."}]}]}